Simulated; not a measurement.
{"formula": "CaY2Sc", "space_group": "R3m", "property": "electric field gradients and quadrupole couplings", "method": {"name": "r²SCAN", "program": "dft", "known_error": "In our tests on 74 crystals, none a known magnet or with a U, 83 quadrupole couplings lay typically 10% from the measured ones, but small ones can be far off, and in four salts with nearly degenerate d orbitals Fe's Mössbauer splittings were mostly 1.6 to 3 times too large."}, "notes": ["The gradients are for atoms at rest. Vzz is the tensor's principal value of largest size. A coupling is the size of eQVzz/h, for the isotope's tabulated quadrupole moment Q (Stone, IAEA, INDC(NDS)-0833, 2021). A site's number counts its element's sites in the structure's order.", "The gradients are those of the magnetic state, whose order, uneven filling of the orbitals or slight distortion can give a site a gradient or an asymmetry that the structure's symmetry forbids. Where it makes a site's atoms differ, the largest is given. An NQR line leaves out the hyperfine field of that order, which would split it.", "The remaining notes are on the crystal's structure and ground state.", "r²SCAN can give a metal moments that are too large, or that the real one lacks, and can choose the wrong order."], "caution": "Some of these results are doubtful; see the notes after them.", "values": {"sites": {"Ca": {"Vzz_1e21_V_per_m2": -3.38, "asymmetry": 0.0, "isotope": "43Ca", "quadrupole_coupling_size_MHz": 3.34, "highest_NQR_line_MHz": 0.715}, "Y1": {"Vzz_1e21_V_per_m2": -0.4, "asymmetry": 0.0}, "Y2": {"Vzz_1e21_V_per_m2": -1.72, "asymmetry": 0.0}, "Sc": {"Vzz_1e21_V_per_m2": 0.52, "asymmetry": 0.0, "Vzz_axis": "along c", "isotope": "45Sc", "quadrupole_coupling_size_MHz": 2.76, "highest_NQR_line_MHz": 0.591}}}, "structure": {"cell": {"a": 3.579, "c": 35.693}, "sites": [["Ca", "3a", 0, 0, 0], ["Y", "3a", 0, 0, 0.2442], ["Y", "3a", 0, 0, 0.4255], ["Sc", "3a", 0, 0, 0.835]], "relaxed_in": "r²SCAN", "starting_structure": "a calculated one from the Alexandria database"}, "ground_state": {"method": "r²SCAN", "program": "dft", "energy_above_hull_meV_per_atom": 109, "magnetic_order": "ferrimagnetic", "kind_of_order_is_decided_in_this_method": false}, "notes_on_the_results": {"notes": ["At Ca, Y1 and Y2, a coarser mesh of k-points may change the gradient by up to a quarter, or by 0.04 × 10²¹ V/m² where it is small."]}, "run_times": {"this_property": ["r²SCAN single point with electric field gradients, 2 runs (4 atoms, spin-polarised): 6.2 min (8,192 k-points) and 8.3 min (3,456 k-points) on 16 vCPUs."]}}